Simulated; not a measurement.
{"step": "Si–H + HF → Si–F + H₂", "site": "a dangling bond on Si, backed by three O", "place": "3.6 Å into the amorphous SiO₂ from interface 2, strained Si₀.₅Ge₀.₅(001) under SiO₂", "stack": "SiO₂ on strained Si₀.₅Ge₀.₅(001)", "series": ["a molecule that takes the H off one passivated site (at H113, a dangling bond on Si, backed by three O) in a stack of SiO₂ on strained Si₀.₅Ge₀.₅(001), by the molecule", "the step X–H + HF → X–F + H₂ (X is the site's own atom), at the dangling bonds in a stack of SiO₂ on strained Si₀.₅Ge₀.₅(001)", "X–H + HF → X–F + H₂ (X is the site's own atom), at the dangling bond that H113 leaves in a stack of SiO₂ on Si(001) (model 3), and in stacks of the same bonding, by the channel's share of Ge"], "model": "The clean cell has 208 atoms and is 10.9 × 10.9 Å in the plane. It repeats 18 Å of Si₀.₅Ge₀.₅ and 12 Å of amorphous SiO₂, with no vacuum. In the plane the Si₀.₅Ge₀.₅ has r²SCAN's lattice constant of Si (a = 5.444 Å). The alloy is ordered, but its atoms that bond to the film's anions are all Si, and so are those that bear H. Its band edges are those of a 16-atom cell, which in r²SCAN lay within 0.06 eV (about 10% of the gap) of the mean of six random 64-atom ones. The film is one small, fully bonded network of about 2.2 g/cm³, which stands in for the glass. The channel's atoms with one, two and three bonds to O number 2, 5 and 2 at interface 1, and 2, 5 and 0 at interface 2. The cell has the bonds of a model of SiO₂ on Si(001). That is one of 48 networks that were annealed by switching bonds under a model of springs, with six H atoms on chosen sorts of site. The learned potential PET-MAD relaxed the lowest, and r²SCAN chose among eight for a low energy, a clean gap, a small field in the channel and a usual density. The cell was aged until 47 anneals and pushes with PET-MAD proposed nothing that r²SCAN put 0.01 eV lower. r²SCAN then relaxed its atoms and its period. A real interface has many local structures, and this is only one. The disorder of so small a cell leaves a built-in field of about 0.5 V/nm in the film, in HSE06, which shifts its levels with depth.", "method": "Plane-wave PAW DFT in our DFT code, with waves that fade out about a cutoff of 510 eV and end at 561, the one k-point (¼, ¼, ¼) and 0.01 eV of Gaussian smearing. A model of springs sketched routes for this step, with its possible partners and the sides from which they meet. A learned potential followed those, and proposed 3 routes. The meta-GGA r²SCAN took a single point at each one's top, and relaxed the ends of each, with all atoms free in a fixed lattice. It ran a climbing-image nudged elastic band of five inner images on 3 of them, and the one with about the lowest top is given, with a preference for the named bonds and for low ends. The screened hybrid HSE06 then relaxed that route's ends and band again. The values in the double range-separated hybrid HISS are single points on HSE06's structures. The values in r²SCAN+rVV10 and the GGA RPBE are single points on r²SCAN's structures. The periodic images of each stage's fitted dipole are removed by this study's own model of layered dielectrics. Every functional's start, top and end were solved with a search for lower electronic states. This is one step at one site of one model, and another mechanism can be lower. The energies have no vibrations, tunnelling or temperature.", "known_errors": "Against 10 measured activation energies of H₂'s reaction with dangling bonds and of the H's loss, with zero-point terms, HSE06 was 0.35 eV off on average (16% of their size). That missed our marks, but beat predicting no change between like cases. The others' mean misses were: HISS 0.36 eV (17%), r²SCAN 0.39 eV (18%). At the Si and Ge of a channel, its barriers counted from H₂ in the gas were on average 0.33 eV too low (21%), and its energies to free an H atom 0.48 eV too high (18%). Some of the measured barriers count from H₂ dissolved in the oxide, which could move that first error by 0.1 eV (6%) either way. Those are all in Si, SiGe, SiC or SiO₂, and no other material's, passivant's or step's energy was checked. In 162 cases drawn at random, a wider search from another seed found a top over 0.1 eV lower in r²SCAN for 11, by up to 1.05 eV (65% of its barrier). In 124 cases, VASP's r²SCAN barrier on the same structures differed by 0.01 eV on average (0.9%). A site alone was relaxed once from the clean stack's structure, with no search for lower forms. ", "notes": ["In r²SCAN another route's start, with the reactants placed otherwise, lies 0.44 eV under this one's, so the barrier from there is that much higher."], "conventions": "The reaction energy is the end's less the start's. Each is this route's own local minimum, with the reactants or the products side by side, and their lowest form can lie well under it. Atoms keep their numbers in the clean stack, but for added ones and the site's own H, which follow those, and z runs across the layers. Each near atom is given in one periodic image, so a bond may cross the cell's edge. An IAO charge is an atom's charge in our DFT code's intrinsic atomic orbitals.", "bonds_in_HSE06": {"broken": ["Si112–H209", "F210–H211"], "formed": ["Si112–F210", "H209–H211"]}, "barrier_eV": {"HSE06": 1.19, "HISS": 1.29, "r²SCAN": 1.16, "r²SCAN+rVV10": 1.17, "RPBE": 1.06}, "reverse_barrier_eV": {"HSE06": 2.68, "HISS": 2.84, "r²SCAN": 2.63, "r²SCAN+rVV10": 2.61, "RPBE": 2.67}, "reaction_energy_eV": {"HSE06": -1.48, "HISS": -1.55, "r²SCAN": -1.48, "r²SCAN+rVV10": -1.44, "RPBE": -1.61}, "eV over the neutral passivated site alone and HF in the gas": {"start": {"HSE06": 0.23, "HISS": 0.2, "r²SCAN": -0.01, "r²SCAN+rVV10": -0.17, "RPBE": 0.56}, "top": {"HSE06": 1.42, "HISS": 1.49, "r²SCAN": 1.15, "r²SCAN+rVV10": 1.0, "RPBE": 1.61}, "end": {"HSE06": -1.26, "HISS": -1.35, "r²SCAN": -1.49, "r²SCAN+rVV10": -1.61, "RPBE": -1.05}}, "eV over the neutral passivated site alone and H₂ in the gas": {"start": {"HSE06": 1.52, "HISS": 1.56, "r²SCAN": 1.48, "r²SCAN+rVV10": 1.35, "RPBE": 1.75}, "top": {"HSE06": 2.71, "HISS": 2.85, "r²SCAN": 2.63, "r²SCAN+rVV10": 2.52, "RPBE": 2.81}, "end": {"HSE06": 0.03, "HISS": 0.02, "r²SCAN": 0.0, "r²SCAN+rVV10": -0.09, "RPBE": 0.15}}, "reaction_energy_between_the_separated_parts_eV": {"HSE06": -1.29, "HISS": -1.37, "r²SCAN": -1.48, "r²SCAN+rVV10": -1.52, "RPBE": -1.2}, "agreement_of_the_functionals": {"spread_of_the_barrier": "0.23 eV, or 19% of HSE06's barrier", "all_give_the_reaction_energy_one_sign": true}, "paths": {"HSE06": {"distance_along_it_angstrom": [0.0, 1.22, 2.5, 4.06, 5.63, 6.69, 7.49], "uncorrected_energy_eV": [0.0, 0.22, 1.19, -0.74, -1.37, -1.48, -1.48], "lengths_angstrom": {"Si112–H209": [1.46, 1.47, 1.66, 2.71, 3.54, 3.85, 3.9], "Si112–F210": [2.61, 2.46, 1.92, 1.59, 1.58, 1.58, 1.57], "H209–H211": [2.48, 2.04, 0.99, 0.74, 0.74, 0.74, 0.74], "F210–H211": [0.95, 0.93, 1.18, 2.01, 2.21, 2.52, 2.68]}}, "r²SCAN": {"distance_along_it_angstrom": [0.0, 2.05, 3.64, 4.42, 5.99, 6.55, 7.39], "uncorrected_energy_eV": [0.0, 1.16, -0.72, -1.13, -1.45, -1.45, -1.48], "lengths_angstrom": {"Si112–H209": [1.46, 1.66, 2.72, 3.14, 3.75, 3.98, 3.94], "Si112–F210": [2.65, 1.94, 1.59, 1.58, 1.58, 1.58, 1.58], "H209–H211": [2.49, 0.98, 0.74, 0.74, 0.74, 0.74, 0.74], "F210–H211": [0.95, 1.19, 1.98, 2.07, 2.42, 2.46, 2.73]}}}, "hydrogen's_vibrations_in_r²SCAN": {"moving_atoms_with_all_others_held": ["H209", "H211"], "harmonic_modes_per_cm": {"start": [672, 818, 880, 909, 2263, 3314], "top": ["750i", 385, 1115, 1191, 1840, 2057], "end": ["21i", 146, 190, 245, 276, 4418]}, "zero_point_energy_to_add_eV": {"barrier": {"H": -0.141, "D": -0.099}, "reverse_barrier": {"H": 0.081, "D": 0.058}, "reaction_energy": {"H": -0.222, "D": -0.157}}}, "rates": {"about": "Estimates as (kT/h) exp(−barrier/kT), with any zero-point term above, and with no entropy or tunnelling. They are for atoms that already lie as at that end, so the supply of a reactant isn't in them. A barrier under 0.15 eV has none, nor has a path with no top between its ends, or an end that is held or that lies over a dip. The isotope ratio is from the harmonic partition functions of the modes above. An error of 0.1 eV is a factor of 18 at 125 °C, and of 6 at 400 °C.", "forward at 125 °C": {"log10_per_second": {"HSE06": -0.4, "HISS": -1.6, "r²SCAN": 0.0, "r²SCAN+rVV10": -0.1, "RPBE": 1.3}, "spread_in_decades": 2.9, "rate_over_that_with_D_for_every_moving_H": 3.5}, "forward at 400 °C": {"log10_per_second": {"HSE06": 5.3, "HISS": 4.5, "r²SCAN": 5.5, "r²SCAN+rVV10": 5.4, "RPBE": 6.3}, "spread_in_decades": 1.8, "rate_over_that_with_D_for_every_moving_H": 2.3}, "reverse at 125 °C": {"log10_per_second": {"HSE06": -22.0, "HISS": -24.1, "r²SCAN": -21.4, "r²SCAN+rVV10": -21.1, "RPBE": -21.9}, "spread_in_decades": 3.0, "rate_over_that_with_D_for_every_moving_H": 1.4}, "reverse at 400 °C": {"log10_per_second": {"HSE06": -7.5, "HISS": -8.7, "r²SCAN": -7.1, "r²SCAN+rVV10": -7.0, "RPBE": -7.4}, "spread_in_decades": 1.7, "rate_over_that_with_D_for_every_moving_H": 1.7}}, "electrons_in_HSE06": {"gap of Si₀.₅Ge₀.₅, eV": 0.74, "start": {"iao_charges": {"H209": -0.18, "F210": -0.49, "H211": 0.45, "Si112": 1.58}}, "top": {"iao_charges": {"H209": -0.14, "F210": -0.52, "H211": 0.31, "Si112": 1.74}}, "end": {"iao_charges": {"H209": -0.01, "F210": -0.55, "H211": 0.01, "Si112": 1.92}}}, "ends_in_HSE06": {"start": [{"atom": "H209", "bonds_angstrom": {"Si112": 1.464}}, {"atom": "F210", "bonds_angstrom": {"H211": 0.945}}, {"atom": "H211", "bonds_angstrom": {"F210": 0.945}}, {"atom": "Si112", "bonds_angstrom": {"H209": 1.464, "O195": 1.623, "O199": 1.627, "O151": 1.642}, "bond_angles_degrees": [104.1, 106.5, 107.3, 111.7, 111.8, 114.7]}], "end": [{"atom": "H209", "bonds_angstrom": {"H211": 0.744}}, {"atom": "F210", "bonds_angstrom": {"Si112": 1.575}}, {"atom": "H211", "bonds_angstrom": {"H209": 0.744}}, {"atom": "Si112", "bonds_angstrom": {"F210": 1.575, "O195": 1.599, "O199": 1.606, "O151": 1.622}, "bond_angles_degrees": [106.7, 107.6, 107.9, 109.2, 111.3, 114.1]}]}, "near_atoms_in_HSE06_angstrom": {"start": {"H211": [0.09, 1.07, 1.51], "H209": [-0.42, -0.4, -0.43], "F210": [0.12, 0.21, 1.91], "Si112": [-0.95, -1.55, 0.31], "O199": [-2.08, -1.1, 1.39], "O151": [0.25, -2.48, 0.91], "O195": [-1.68, -2.5, -0.79], "O178": [0.27, 2.62, 1.19], "O143": [2.47, -2.02, -0.37], "O202": [2.53, 1.52, 1.73], "O162": [-2.15, 2.66, 0.13], "Si130": [1.57, -3.19, 0.32], "Si142": [-0.89, 3.57, 0.54], "Si129": [-2.89, -0.19, 2.46], "Si133": [1.71, 2.89, 1.94], "O161": [2.28, -0.68, 3.31], "Si120": [3.28, 0.25, 2.44], "H115": [-1.0, 3.27, -2.29], "O154": [-2.03, 0.28, 3.75], "Si121": [-2.35, -2.91, -2.17], "H111": [-0.51, 2.24, 3.62], "O145": [-2.15, -1.76, -3.3], "O114": [-1.45, 2.84, -3.02], "O158": [2.25, 2.48, -3.32], "Si1": [-1.1, 1.33, 4.59], "O187": [1.44, 3.23, 3.5], "Si4": [1.57, -1.42, 4.58], "O206": [1.99, -1.74, -4.53], "O172": [1.7, 0.73, -5.29], "Si127": [1.76, 2.29, -4.85], "O192": [-2.24, -0.13, -5.34], "O157": [0.29, 2.9, -5.07], "Si135": [2.69, -0.53, -5.36]}, "top, those over 0.1 Å from the start": {"H211": [0.0, 0.0, 0.0], "H209": [-0.46, -0.4, -0.78], "F210": [0.24, -0.12, 1.15], "Si112": [-0.86, -1.5, 0.4], "O195": [-1.58, -2.34, -0.8], "O161": [2.19, -0.66, 3.28], "O154": [-1.93, 0.28, 3.69]}, "end, those over 0.1 Å from the start": {"H211": [-0.12, 0.47, -2.72], "H209": [0.29, -0.05, -3.06], "F210": [-0.08, -0.21, -0.12], "Si112": [-0.82, -1.5, 0.39], "O199": [-1.89, -1.01, 1.48], "O195": [-1.54, -2.22, -0.85], "O178": [0.19, 2.63, 1.27], "O202": [2.44, 1.46, 1.7], "Si133": [1.63, 2.83, 1.95], "O161": [2.14, -0.68, 3.25], "Si121": [-2.28, -2.81, -2.14]}}, "other_routes_in_r²SCAN": ["Its top lies 0.02 eV over the given one's.", "Its top lies 0.14 eV over the given one's."], "run_times": ["r²SCAN relaxation in our DFT code (208 atoms): 57 s on 16 vCPUs (AMD EPYC).", "r²SCAN single point with a search for lower states in our DFT code, 5 runs (208 to 210 atoms): 103 to 379 s each on 16 vCPUs (AMD EPYC, Intel Xeon).", "sketches of the reaction's routes from a model of springs: 3 s on 2 vCPUs (Intel Xeon).", "searches for saddles and their ends with a learned potential, and not DFT (210 atoms): 104 s on one shared H100.", "r²SCAN single point in our DFT code, 3 runs (210 atoms): 63 to 66 s each on 16 vCPUs (Intel Xeon).", "r²SCAN relaxation of a reaction's end in our DFT code, 7 runs (208 to 210 atoms): 103 to 275 s each on 16 vCPUs (AMD EPYC 9755, Intel Xeon).", "r²SCAN elastic band in our DFT code, 3 runs (210 atoms): 1,916 to 3,293 s each on 16 vCPUs (Intel Xeon, Intel Xeon 6975P-C).", "HSE06 relaxation in our DFT code (208 atoms): 292 s on 16 vCPUs (AMD EPYC).", "HSE06 single point with a search for lower states in our DFT code (208 atoms): 31 s on one H200.", "HSE06 relaxation of a reaction's end in our DFT code, 3 runs (208 to 210 atoms): 268 to 485 s each on 16 vCPUs (AMD EPYC, Intel Xeon).", "HSE06 elastic band in our DFT code (210 atoms): 6,455 s on 32 vCPUs (AMD EPYC 9755).", "HSE06 single point with a search for lower states in our DFT code, 4 runs (208 to 210 atoms): 34 to 35 s each on one H100.", "HISS single point with a search for lower states in our DFT code, 5 runs (208 to 210 atoms): 48 to 64 s each on one H100.", "RPBE single point with a search for lower states in our DFT code, 5 runs (208 to 210 atoms): 80 to 425 s each on 16 vCPUs (AMD EPYC, Intel Xeon).", "r²SCAN+rVV10 single point with a search for lower states in our DFT code, 5 runs (208 to 210 atoms): 103 to 246 s each on 16 vCPUs (AMD EPYC, AMD EPYC 9755, Intel Xeon).", "r²SCAN displacements of hydrogen in our DFT code, 3 runs (210 atoms): 441 to 627 s each on 16 vCPUs (AMD EPYC 9755, Intel Xeon)."]}